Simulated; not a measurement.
{"material": "an amorphous solid of 12.2% Y₂O₃, 22.0% Al₂O₃, 65.8% SiO₂ by moles", "nominal_atomic_percent": {"Al": 11.94, "O": 63.57, "Si": 17.87, "Y": 6.61}, "how_its_cells_were_made": "The learned potential PET-MAD-S 1.6 cooled 6 melts of about 99 atoms (starting temperature 3600 to 4300 K) at 79 to 94 K/ps, with its pressure corrected to DFT's, to 45% of their starting temperature, and then to 300 K in a few ps. VASP, in r²SCAN+rVV10 without spin, then relaxed each glass's atoms and volume at 0 K. Springs kept the hot anions from pairing. So fast a quench leaves more disorder than a real glass has, and the composition may really crystallise or unmix.", "cell": "Number 6 of 6. One cell's values scatter about the glass's.", "atoms_in_the_cell": {"Al": 12, "O": 63, "Si": 18, "Y": 6}, "structure": {"method": "A learned potential's quench, last relaxed in r²SCAN+rVV10 by our DFT code.", "cubic_cell_side_angstrom": 10.938, "positions_angstrom": {"Al": [[4.62, 10.06, 4.45], [2.4, 3.72, 2.89], [5.63, 1.05, 6.85], [9.05, 2.59, 9.55], [8.3, 3.67, 2.78], [8.91, 10.11, 8.94], [4.31, 2.39, 4.32], [6.07, 7.04, 5.26], [1.34, 5.91, 10.05], [10.62, 8.33, 1.78], [7.38, 9.53, 5.9], [9.86, 1.53, 4.52]], "O": [[6.8, 3.37, 1.96], [0.71, 4.48, 2.9], [4.38, 3.33, 2.86], [0.57, 4.71, 0.23], [7.98, 3.8, 9.04], [7.19, 1.79, 6.74], [2.87, 6.39, 10.88], [3.66, 4.6, 7.09], [8.62, 3.93, 4.48], [2.2, 2.78, 9.32], [8.81, 5.29, 6.95], [10.71, 0.47, 1.27], [6.3, 4.64, 7.04], [3.54, 7.13, 7.9], [4.49, 10.21, 10.53], [9.29, 2.24, 0.31], [1.06, 5.05, 8.51], [5.71, 8.35, 4.05], [5.85, 8.44, 9.17], [7.46, 6.17, 4.78], [9.11, 2.02, 2.9], [4.5, 6.43, 5.48], [8.03, 0.13, 1.62], [7.15, 6.23, 8.79], [1.87, 0.37, 10.75], [9.09, 8.72, 1.07], [8.53, 8.39, 8.64], [4.3, 0.76, 3.76], [2.2, 2.36, 1.78], [1.23, 3.09, 6.79], [8.74, 1.04, 8.77], [7.41, 10.08, 10.33], [10.42, 10.26, 9.82], [5.16, 2.74, 5.74], [8.48, 8.89, 4.75], [10.69, 2.87, 9.06], [4.72, 4.64, 0.7], [4.76, 7.08, 1.7], [2.89, 5.46, 2.5], [0.37, 2.39, 4.31], [4.86, 1.96, 0.63], [3.3, 9.58, 5.5], [6.71, 8.02, 6.72], [10.8, 8.7, 6.08], [0.97, 9.1, 0.86], [5.8, 0.08, 8.46], [10.09, 10.79, 4.27], [9.69, 1.68, 6.26], [0.13, 6.67, 1.77], [5.98, 10.57, 5.6], [6.49, 8.94, 1.55], [2.67, 3.01, 4.6], [10.21, 6.05, 5.07], [1.63, 0.67, 5.85], [1.89, 6.34, 6.0], [0.94, 7.44, 9.28], [2.47, 10.13, 8.09], [8.4, 10.37, 7.1], [5.05, 2.61, 8.25], [4.13, 9.52, 2.65], [9.26, 4.69, 1.76], [3.87, 0.84, 6.9], [10.88, 8.47, 3.51]], "Si": [[5.27, 8.39, 2.46], [7.58, 4.9, 7.98], [5.28, 3.3, 1.47], [10.79, 5.1, 1.67], [5.85, 9.99, 9.67], [8.75, 5.34, 5.25], [7.8, 9.62, 0.97], [2.74, 10.64, 6.56], [3.79, 5.87, 1.21], [10.07, 9.26, 4.74], [5.0, 3.69, 7.07], [1.45, 2.24, 5.44], [3.41, 6.17, 6.63], [8.52, 1.1, 7.13], [9.24, 1.17, 1.52], [0.5, 10.42, 0.09], [7.09, 7.76, 8.33], [1.09, 3.45, 8.33]], "Y": [[0.85, 2.42, 0.16], [1.07, 6.53, 3.98], [2.92, 8.41, 9.38], [3.56, 0.54, 1.62], [3.72, 1.16, 9.16], [0.04, 6.91, 7.23]]}}, "density": {"method": "The volume that VASP's r²SCAN+rVV10 gave after the learned potential's quench.", "known_error": "It was 4% from the measured density (root mean square) in 45 oxide glasses and dense films.", "g_per_cm3": 3.01}, "thermal_conductivity": {"method": "Calculated by the harmonic theory of Allen and Feldman, in r²SCAN+rVV10 without spin, by our plane-wave PAW DFT code. That relaxed the cell's atoms again at its volume, to 0.003 eV/Å, and found its force constants by perturbation theory, at 500 eV and Γ. They were interpolated to 4×4×4 wavevectors, with the long-ranged forces of the Born charges. A mode's diffusivity sums its couplings to the others by the heat flux, and we gave that sum's delta function a Gaussian's standard deviation of 1.4 meV, which is four spacings of the lower half of the modes. The modes have Bose–Einstein statistics, and the structure is frozen at every temperature. Anharmonicity, the long free paths of sound waves, any electrons' heat and a film's interfaces are left out.", "known_error": "It usually reads low, and it failed its check on films. For about 55 bulk oxide glasses at room temperature, it gave a median 0.8 of the measured value, and 0.65 to 1.1 for eight in ten. About a quarter of those were measured as diffusivities, which we multiplied by our own heat capacities. For 19 oxide and nitride films the median was 0.8 too, but that range was 0.5 to 1.6, and it predicted the changes between one laboratory's films no better than assuming none. In–Zn and In–Ga–Zn oxides read 0.45 to 0.75, and no oxide of Hf or Zr could be checked. Other temperatures are nearly unchecked, and the cold values can be much lower still, as Si₃N₄'s was at 100 K.", "at_300_k_w_per_m_k": 0.871, "along_x_y_and_z_at_300_k_w_per_m_k": [0.796, 0.988, 0.83], "by_temperature_w_per_m_k": {"100 K": 0.429, "150 K": 0.603, "200 K": 0.723, "250 K": 0.809, "300 K": 0.871, "400 K": 0.955, "500 K": 1.01, "600 K": 1.04}}, "dielectric_response": {"method": "Perturbation theory in r²SCAN+rVV10 by our DFT code, on a shifted 2×2×2 mesh, with the ions' part from the harmonic modes at Γ. One soft mode can dominate that part in a cell.", "known_error": "These weren't themselves checked against measurements. In 356 oxide cells both constants were a median 2% above those of a method in VASP, whose static constant erred by about 25% against measured oxides. That one was 1.6 to 1.8 times too high for five of nine films with much La or Zr, and only 0.4 to 0.6 of the four highest measured constants, those of Nb₂O₅, SrTa₂O₆, LaLuO₃ and a bismuth borate.", "electronic_dielectric_constant": 2.61, "static_dielectric_constant": 6.99, "mean_born_charges_e": {"Al": 2.77, "O": -1.77, "Si": 3.19, "Y": 3.52}}, "run_times": ["r²SCAN+rVV10 relaxation, perturbation theory with a field and Allen–Feldman sums in our DFT code (99 atoms): 385 s on 16 vCPUs (AMD EPYC)."]}